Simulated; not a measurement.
{"formula": "FeSi2", "space_group": "Cmce", "property": "Raman spectrum", "method": {"name": "harmonic modes at Γ, from force constants, Born charges and Raman tensors by perturbation theory in r²SCAN, with Placzek's formula for a powder's areas at 532 nm and 300 K, off resonance", "program": "The DFT code, with our own scripts for the modes, their symmetries and their areas", "known_error": "In our tests on 40 insulators, half of 110 measured Raman lines were met within 1.4%, and nine in ten within 7%; the line of largest area was the one that is measured strongest in 8 of 10 crystals (whose spectra we took from memory), and no efficiency was set against a measured one."}, "notes": ["Strongest means of largest area. Widths aren't calculated, and a narrow line may stand taller.", "Only a few kinds of bond are examined in naming a mode's motion, so it may also stretch others.", "The remaining notes are on the crystal's structure and ground state.", "In an intermetallic compound, boride, carbide or silicide of a transition metal, the gap in r²SCAN can be too wide as well as too narrow."], "caution": "Some of these results are doubtful; see the notes after them.", "values": {"lines_allowed_by_symmetry": 36, "strongest_line_cm-1": 213, "strongest_line_percent_of_area": 25, "strongest_line_efficiency_1e-9_per_cm_per_sr": 14000, "total_efficiency_1e-9_per_cm_per_sr": 56000, "lines": [{"frequency_cm-1": 191, "symmetry": "B2g", "area_percent_of_strongest": 28, "kinetic_energy_and_motion": "Fe 60%, Si 40%"}, {"frequency_cm-1": 192, "symmetry": "B1g", "area_percent_of_strongest": 58, "kinetic_energy_and_motion": "Si 55%, Fe 45%"}, {"frequency_cm-1": 208, "symmetry": "B1g", "area_percent_of_strongest": 5, "kinetic_energy_and_motion": "Fe 57%, Si 43%"}, {"frequency_cm-1": 213, "symmetry": "Ag", "area_percent_of_strongest": 100, "kinetic_energy_and_motion": "Fe 65%, Si 35%"}, {"frequency_cm-1": 219, "symmetry": "Ag", "area_percent_of_strongest": 2, "kinetic_energy_and_motion": "Fe 67%, Si 33%"}, {"frequency_cm-1": 221, "symmetry": "B3g", "area_percent_of_strongest": "<1", "kinetic_energy_and_motion": "Fe 77%, Si 23%"}, {"frequency_cm-1": 245, "symmetry": "B3g", "area_percent_of_strongest": "<1", "kinetic_energy_and_motion": "Si 86%"}, {"frequency_cm-1": 250, "symmetry": "B1g", "area_percent_of_strongest": "<1", "kinetic_energy_and_motion": "Si 93%"}, {"frequency_cm-1": 264, "symmetry": "B2g", "area_percent_of_strongest": "<1", "kinetic_energy_and_motion": "Si 88%"}, {"frequency_cm-1": 266, "symmetry": "Ag", "area_percent_of_strongest": 21, "kinetic_energy_and_motion": "Si 69%, Fe 31%"}, {"frequency_cm-1": 271, "symmetry": "Ag", "area_percent_of_strongest": 37, "kinetic_energy_and_motion": "Fe 71%, Si 29%"}, {"frequency_cm-1": 294, "symmetry": "B1g", "area_percent_of_strongest": 13, "kinetic_energy_and_motion": "Fe 53%, Si 47%"}, {"frequency_cm-1": 303, "symmetry": "B3g", "area_percent_of_strongest": 5, "kinetic_energy_and_motion": "Fe 78%, Si 22%"}, {"frequency_cm-1": 303, "symmetry": "B2g", "area_percent_of_strongest": 44, "kinetic_energy_and_motion": "Fe 79%, Si 21%"}, {"frequency_cm-1": 327, "symmetry": "B1g", "area_percent_of_strongest": 3, "kinetic_energy_and_motion": "Fe 65%, Si 35%"}, {"frequency_cm-1": 332, "symmetry": "B2g", "area_percent_of_strongest": 13, "kinetic_energy_and_motion": "Fe 73%, Si 27%"}, {"frequency_cm-1": 337, "symmetry": "B1g", "area_percent_of_strongest": 9, "kinetic_energy_and_motion": "Si 94%"}, {"frequency_cm-1": 345, "symmetry": "B3g", "area_percent_of_strongest": 2, "kinetic_energy_and_motion": "Fe 80%, Si 20%"}, {"frequency_cm-1": 354, "symmetry": "B2g", "area_percent_of_strongest": 1, "kinetic_energy_and_motion": "Si 78%, Fe 22%; stretches Fe–Si"}, {"frequency_cm-1": 358, "symmetry": "Ag", "area_percent_of_strongest": 6, "kinetic_energy_and_motion": "Si 65%, Fe 35%; stretches Fe–Si"}, {"frequency_cm-1": 361, "symmetry": "B2g", "area_percent_of_strongest": 2, "kinetic_energy_and_motion": "Si 81%, Fe 19%; stretches Fe–Si and Si–Si"}, {"frequency_cm-1": 372, "symmetry": "B1g", "area_percent_of_strongest": "<1", "kinetic_energy_and_motion": "Si 67%, Fe 33%; stretches Fe–Si"}, {"frequency_cm-1": 393, "symmetry": "B3g", "area_percent_of_strongest": "<1", "kinetic_energy_and_motion": "Si 80%, Fe 20%; stretches Fe–Si"}, {"frequency_cm-1": 394, "symmetry": "B2g", "area_percent_of_strongest": 4, "kinetic_energy_and_motion": "Si 95%; stretches Si–Si and Fe–Si"}, {"frequency_cm-1": 396, "symmetry": "B1g", "area_percent_of_strongest": "<1", "kinetic_energy_and_motion": "Si 80%, Fe 20%; stretches Fe–Si"}, {"frequency_cm-1": 406, "symmetry": "Ag", "area_percent_of_strongest": 3, "kinetic_energy_and_motion": "Si 78%, Fe 22%; stretches Fe–Si"}, {"frequency_cm-1": 409, "symmetry": "B3g", "area_percent_of_strongest": "<1", "kinetic_energy_and_motion": "Si 98%"}, {"frequency_cm-1": 409, "symmetry": "B2g", "area_percent_of_strongest": 14, "kinetic_energy_and_motion": "Si 78%, Fe 22%; stretches Fe–Si"}, {"frequency_cm-1": 425, "symmetry": "Ag", "area_percent_of_strongest": 10, "kinetic_energy_and_motion": "Si 97%; stretches Si–Si"}, {"frequency_cm-1": 431, "symmetry": "B2g", "area_percent_of_strongest": "<1", "kinetic_energy_and_motion": "Si 92%; stretches Si–Si"}, {"frequency_cm-1": 435, "symmetry": "B1g", "area_percent_of_strongest": 7, "kinetic_energy_and_motion": "Si 86%; stretches Fe–Si and Si–Si"}, {"frequency_cm-1": 445, "symmetry": "B3g", "area_percent_of_strongest": "<1", "kinetic_energy_and_motion": "Si 96%; stretches Si–Si"}, {"frequency_cm-1": 469, "symmetry": "B3g", "area_percent_of_strongest": 1, "kinetic_energy_and_motion": "Si 97%; stretches Si–Si"}, {"frequency_cm-1": 474, "symmetry": "Ag", "area_percent_of_strongest": 3, "kinetic_energy_and_motion": "Si 94%; stretches Si–Si and Fe–Si"}, {"frequency_cm-1": 475, "symmetry": "B3g", "area_percent_of_strongest": "<1", "kinetic_energy_and_motion": "Si 78%, Fe 22%; stretches Fe–Si"}, {"frequency_cm-1": 526, "symmetry": "Ag", "area_percent_of_strongest": 3, "kinetic_energy_and_motion": "Si 100%; stretches Si–Si"}], "optical_modes_by_where_symmetry_allows_them": {"Raman": "9Ag + 9B1g + 9B2g + 9B3g", "infrared": "9B1u + 9B2u + 7B3u", "neither Raman nor infrared": "8Au"}, "mean_electronic_permittivity": 21.0}, "measured": ["Measured: electronic permittivity 23 (β).", "Measured: electronic permittivity 27.6 (298 K)."], "structure": {"cell": {"a": 9.815, "b": 7.704, "c": 7.755}, "sites": [["Fe", "8d", 0.2168, 0, 0], ["Fe", "8f", 0, 0.1932, 0.1878], ["Si", "16g", 0.1267, 0.0444, 0.727], ["Si", "16g", 0.1282, 0.2265, 0.4506]], "relaxed_in": "r²SCAN", "starting_structure": "a measured one from the Crystallography Open Database"}, "ground_state": {"method": "r²SCAN", "program": "dft", "energy_above_hull_meV_per_atom": 0, "magnetic_order": "none"}, "notes_on_the_results": {"notes": ["In the vibration at 213 cm⁻¹, with the largest move of an atom taken as 0.1 Å, the first-order changes of length include 0.00 to +0.03 Å for Fe–Si (2.31 to 2.41 Å long, and changing most at 2.41).", "For the three strongest lines, the sites with at least 15% of the kinetic energy are: Fe2 (65%) and Si2 (21%) in the Ag line at 213 cm⁻¹; Si1 (51%) and Fe2 (35%) in the B1g line at 192 cm⁻¹; Fe1 (79%) in the B2g line at 303 cm⁻¹. An element's sites are numbered in the structure's order.", "With a least direct gap of only 1.01 eV in r²SCAN, the Raman strengths are rough, and in our test a gap of 1.2 eV gave ZnO the wrong strongest line. They grow fast as a gap narrows, so any error in the gap shows in them, and a laser of 2.33 eV that is near the real gap, or above it, gives other strengths, by resonance.", "A separate calculation of its harmonic spectrum, by frozen waves, found no imaginary mode at its own wavevectors."]}, "run_times": {"this_property": ["r²SCAN DFPT Γ-point phonons, permittivity and Born charges with their ground state (24 atoms, 72 k-points, further k-points of its own for the field's response): 91 s on 16 vCPUs (AMD EPYC).", "r²SCAN DFPT Raman tensors and χ⁽²⁾ with their ground state (24 atoms, 48 k-points, 294-point k-mesh for the density and further k-points of its own for the field's response): 4.7 min on 16 vCPUs (AMD EPYC).", "Together these used 1.7 vCPU-hours."]}}